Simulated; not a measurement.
{"formula": "Eu7Cl2F12", "space_group": "P-6", "property": "magnetic ordering temperature, exchange couplings and magnons", "method": {"name": "r²SCAN+U (U = 5.4 eV on Eu) linear response, with a classical Monte Carlo", "program": "The DFT code and UppASD 6.0.2", "known_error": "It gave 0.5 to 2.9 times the measured one, and came within a quarter for none."}, "notes": ["These values belong to the calculated collinear order, which may well not be the real one, and another order would have others.", "The spins are turned slightly, with all the electrons free to relax, and the energy is mapped on E = −Σ J e·e over pairs of unit vectors, so a positive J favours parallel spins.", "The model leaves out anisotropy, which can hold a collinear order against a small gain.", "The Curie–Weiss temperature is much rougher than an ordering temperature, and can have the wrong sign where couplings compete.", "A coupling's neighbours are the number of such pairs that an atom of its first site has, on average.", "With the same couplings, quantum spins S would have mean-field and Curie–Weiss temperatures (S + 1)/S times as large as these classical ones.", "The model leaves out the spins' dipolar energy, which matters where they order at a few kelvin.", "With a U the couplings and magnons may still be too strong. Classical spins order too low, which can hide that in the temperature.", "An element's sites are numbered as they come in the structure.", "The remaining notes are on the crystal's structure and ground state.", "r²SCAN can make the volume of a compound of divalent Eu 5% too small.", "r²SCAN puts europium's filled 4f states too high, so the real gap may be much wider than r²SCAN's.", "r²SCAN can choose the wrong magnetic order, or give one to a crystal that really has none."], "caution": "Some of these results are doubtful; see the notes after them.", "values": {"curie_temperature_K": null, "mean_field_temperature_K": null, "curie_weiss_temperature_K": 4.3, "model_keeps_the_order": false, "magnon_bandwidth_meV": null, "mean_spins_with_what_they_induce_μB": {"Eu1": 7.0, "Eu2": 7.0, "Eu3": 7.0}, "chief_couplings": [{"pair": "Eu1–Eu2", "distance_Å": 3.67, "neighbours": 3, "J_meV": 0.82}, {"pair": "Eu1–Eu2", "distance_Å": 5.35, "neighbours": 6, "J_meV": 0.06}, {"pair": "Eu1–Eu1", "distance_Å": 3.89, "neighbours": 2, "J_meV": 0.24}, {"pair": "Eu2–Eu2", "distance_Å": 3.89, "neighbours": 2, "J_meV": 0.28}, {"pair": "Eu3–Eu3", "distance_Å": 3.89, "neighbours": 2, "J_meV": 0.1}, {"pair": "Eu2–Eu3", "distance_Å": 4.08, "neighbours": 4, "J_meV": -0.05}, {"pair": "Eu1–Eu3", "distance_Å": 4.08, "neighbours": 6, "J_meV": -0.03}]}, "structure": {"cell": {"a": 9.98, "c": 3.894}, "sites": [["Eu", "1a", 0, 0, 0], ["Eu", "3j", 0.4104, 0.1119, 0], ["Eu", "3k", 0.1148, 0.7119, 0.5], ["Cl", "1c", "1/3", "2/3", 0], ["Cl", "1f", "2/3", "1/3", 0.5], ["F", "3j", 0.1192, 0.2762, 0], ["F", "3j", 0.4303, 0.3688, 0], ["F", "3k", 0.0479, 0.4353, 0.5], ["F", "3k", 0.2153, 0.1203, 0.5]], "relaxed_in": "r²SCAN", "starting_structure": "a calculated one from the Materials Project"}, "ground_state": {"method": "r²SCAN", "program": "dft", "energy_above_hull_meV_per_atom": 0, "magnetic_order": "ferromagnetic", "kind_of_order_is_decided_in_this_method": false}, "notes_on_the_results": {"notes": ["Europium's couplings are weak, so they can be sensitive to the PAW data, to the U, and to the orbitals on which that acts, which here are orthogonalised pseudo-atomic ones.", "In this calculation it is an insulator.", "All of one atom's couplings add up to: Eu1 +3.12, Eu2 +1.47, Eu3 +0.12 meV. The model fades them out between 7 and 14 Å, and each sum is of the faded ones, though the chief couplings are given whole.", "Cooled in UppASD, the model ends in another collinear order, 0.22 meV per spin below this order. That gain is 27.9% of the cooled state's energy. In that state the Eu2–Eu3 pairs at 4.08 Å that are parallel in this order have a mean cosine of −1.00, and the Eu1–Eu3 pairs at 4.08 Å that are parallel in this order have a mean cosine of −1.00.", "In a classical Monte Carlo (UppASD) the cooled state orders at 4.3 K, against 8.7 K in mean field. Since that state isn't the collinear order that was calculated, neither of its temperatures is given as a value. Couplings from small turns may not hold so far from the calculated order, so they suggest only that turning some spins would lower it.", "The response is on a k-mesh of 72 points, with a smearing of 0.05 eV.", "The remaining notes are on the crystal's structure and ground state.", "The magnetic order is undecided, since the lowest states are too close to rank with confidence.", "The gap depends on the order: in r²SCAN and on the same k-points, another state, with a net moment of 7.0 μB per formula unit, has a gap that is 0.14 eV wider."]}, "run_times": {"this_property": ["r²SCAN+U single point (21 atoms, 63 k-points, spin-polarised, light settings): 45 s on 4 vCPUs (AMD EPYC).", "r²SCAN+U single point with exchange couplings (21 atoms, 72 k-points, spin-polarised): 7.1 min on 16 vCPUs (Intel Xeon).", "UppASD, classical Heisenberg Monte Carlo temperature scan with the model's ground state (7 spins and 843 couplings per cell, supercells of some thousands of spins): 2.0 min on 2 vCPUs (Intel Xeon).", "Together these used 2.0 vCPU-hours."]}}